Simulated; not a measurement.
{"material": "amorphous Si₀.₇Nb₀.₃O₂.₁₅ on 4H-SiC", "family": "amorphous insulators on GaN and silicon carbide", "design": {"channel": "4H-SiC", "host": "Si", "guest": "Nb", "share": 0.3, "nitrogen": 0}, "what": "one periodic stack of amorphous Si₀.₇Nb₀.₃O₂.₁₅ and 4H-SiC(0001), with two interfaces", "formula": "Nb10C120H24O83Si143", "method": "Quenched from the melt with the learned potential PET-MAD, and partly relaxed in r²SCAN with the channel's inner planes held. The barriers use this stack's line-up, HSE06 edges for the channel, and dielectric-dependent PBE0 edges for the vibrating glass. The channel is two mirrored halves, whose backs are capped with hydrogen and face each other across a gap.", "check_against_measurements": {"summary": "Barriers for holes were compared with 18 photoemission values from three groups, mostly of simple oxides on GaN. A change of insulator within one group's values was 0.63 eV off, against 1.03 eV for predicting no change, but among the metal oxides alone it was hardly better than predicting no change. Barriers for electrons failed the same check (1.6 eV off, no better than no change), and oxynitrides, the interface's own dipole and the other properties are unchecked.", "properties": {"barrier for holes": {"bar": "missed, with an error in a change of 0.63 eV, where 0.5 was allowed and predicting no change gives 1.03", "least_change_taken_as_resolved": "0.65 eV"}}, "failed": {"barrier for electrons": "an error in a change of 1.63 eV, against a bar of 0.50 and 1.60 for predicting no change"}}, "known_limit": "Against 12 measured cases on GaN and SiC, ten of this method's conduction edges were within about 0.8 eV, as often high as low. MgO's was about 3 eV too low, and that of an oxide of Al and Ti 1.5 eV too high. So a change in the barrier for electrons between insulators was no better than predicting none.", "caveats": ["By our own rule, a cell is partly crystallised if its cations' strongest Bragg peak is over half a perfect crystal's. Glassy ones have 0.15 to 0.4 of it, and some lie between.", "The hybrid's gaps of these glasses can miss those of real films by about 2 eV either way. Silica's is 9.9 eV against a measured 8.9 (Afanas'ev and Stesmans, 2000), and MgO's barriers on GaN are 2.3 eV for holes and 0.1 for electrons, against a measured 1.2 and 2.8 (Supardan and colleagues, 2019)."], "against_photoemission": "This very pair wasn't compared. In the check's SiO₂ on 4H-SiC, the insulator's conduction edge over the channel's valence edge is 0.13 eV above one group's measured value, and the barrier for holes is 0.88 eV above one group's measured value. This design may miss by another amount.", "quench_ps": 13.8, "partly_crystallised": false, "strongest_bragg_peak_of_the_cations": 0.292, "barriers_ev": {"electrons": 1.321, "holes": 3.102}, "r2scan_gap_at_one_k_point_ev": 2.337, "largest_force_left_ev_angstrom": 0.081, "structure_from_learned_potential": {"lattice_angstrom": [[9.228, 5.328, 0.0], [-9.228, 5.328, 0.0], [0.0, 0.0, 47.813]], "sites_fractional": [["Si", 0.9973, 0.5026, 0.5745], ["Si", 0.1608, 0.8302, 0.5739], ["Si", 0.0007, 0.0027, 0.5741], ["Si", 0.1678, 0.3365, 0.5723], ["Si", 0.33, 0.665, 0.5715], ["Si", 0.331, 0.1678, 0.5724], ["Si", 0.4951, 0.5003, 0.5735], ["Si", 0.6595, 0.8312, 0.574], ["Si", 0.5022, 0.9986, 0.5742], ["Si", 0.6664, 0.3341, 0.5731], ["Si", 0.8311, 0.6701, 0.5725], ["Si", 0.8367, 0.1692, 0.5726], ["C", 0.1634, 0.6665, 0.5602], ["C", 0.3325, 0.9985, 0.5618], ["C", 0.1644, 0.1681, 0.5596], ["C", 0.3323, 0.5003, 0.5584], ["C", 0.4969, 0.8327, 0.5595], ["C", 0.4994, 0.3348, 0.5606], ["C", 0.6631, 0.6667, 0.5608], ["C", 0.8309, 0.9979, 0.5611], ["C", 0.6668, 0.1668, 0.5605], ["C", 0.8321, 0.5022, 0.5602], ["C", 0.9989, 0.836, 0.56], ["C", 0.001, 0.3379, 0.5603], ["Si", 0.1657, 0.6664, 0.5206], ["Si", 0.3331, 0.9992, 0.5211], ["Si", 0.166, 0.1668, 0.5203], ["Si", 0.3332, 0.4999, 0.5198], ["Si", 0.4996, 0.8334, 0.5203], ["Si", 0.4999, 0.3339, 0.5207], ["Si", 0.6657, 0.6667, 0.5208], ["Si", 0.8328, 0.9992, 0.521], ["Si", 0.6666, 0.1665, 0.5207], ["Si", 0.8334, 0.5003, 0.5206], ["Si", 1.0, 0.8341, 0.5206], ["Si", 0.0004, 0.3347, 0.5206], ["C", 0.1667, 0.5, 0.5074], ["C", 0.3333, 0.8333, 0.5074], ["C", 0.1667, 1.0, 0.5074], ["C", 0.3333, 0.3333, 0.5074], ["C", 0.5, 0.6667, 0.5074], ["C", 0.5, 0.1667, 0.5074], ["C", 0.6667, 0.5, 0.5074], ["C", 0.8333, 0.8333, 0.5074], ["C", 0.6667, 1.0, 0.5074], ["C", 0.8333, 0.3333, 0.5074], ["C", 0.0, 0.6667, 0.5074], ["C", 0.0, 0.1667, 0.5074], ["Si", 0.1667, 0.5, 0.4678], ["Si", 0.3333, 0.8333, 0.4678], ["Si", 0.1667, 1.0, 0.4678], ["Si", 0.3333, 0.3333, 0.4678], ["Si", 0.5, 0.6667, 0.4678], ["Si", 0.5, 0.1667, 0.4678], ["Si", 0.6667, 0.5, 0.4678], ["Si", 0.8333, 0.8333, 0.4678], ["Si", 0.6667, 1.0, 0.4678], ["Si", 0.8333, 0.3333, 0.4678], ["Si", 0.0, 0.6667, 0.4678], ["Si", 0.0, 0.1667, 0.4678], ["C", 0.1667, 0.6667, 0.4546], ["C", 0.3333, 0.0, 0.4546], ["C", 0.1667, 0.1667, 0.4546], ["C", 0.3333, 0.5, 0.4546], ["C", 0.5, 0.8333, 0.4546], ["C", 0.5, 0.3333, 0.4546], ["C", 0.6667, 0.6667, 0.4546], ["C", 0.8333, 0.0, 0.4546], ["C", 0.6667, 0.1667, 0.4546], ["C", 0.8333, 0.5, 0.4546], ["C", 0.0, 0.8333, 0.4546], ["C", 0.0, 0.3333, 0.4546], ["Si", 0.1667, 0.6667, 0.4152], ["Si", 0.3333, 0.0, 0.4152], ["Si", 0.1667, 0.1667, 0.4152], ["Si", 0.3333, 0.5, 0.4152], ["Si", 0.5, 0.8333, 0.4152], ["Si", 0.5, 0.3333, 0.4152], ["Si", 0.6667, 0.6667, 0.4152], ["Si", 0.8333, 0.0, 0.4152], ["Si", 0.6667, 0.1667, 0.4152], ["Si", 0.8333, 0.5, 0.4152], ["Si", 0.0, 0.8333, 0.4152], ["Si", 0.0, 0.3333, 0.4152], ["C", 1.0, 0.5, 0.4021], ["C", 0.1667, 0.8333, 0.4021], ["C", 0.0, 0.0, 0.4021], ["C", 0.1667, 0.3333, 0.4021], ["C", 0.3333, 0.6667, 0.4021], ["C", 0.3333, 0.1667, 0.4021], ["C", 0.5, 0.5, 0.4021], ["C", 0.6667, 0.8333, 0.4021], ["C", 0.5, 1.0, 0.4021], ["C", 0.6667, 0.3333, 0.4021], ["C", 0.8333, 0.6667, 0.4021], ["C", 0.8333, 0.1667, 0.4021], ["Si", 1.0, 0.5, 0.3625], ["Si", 0.1667, 0.8333, 0.3625], ["Si", 0.0, 0.0, 0.3625], ["Si", 0.1667, 0.3333, 0.3625], ["Si", 0.3333, 0.6667, 0.3625], ["Si", 0.3333, 0.1667, 0.3625], ["Si", 0.5, 0.5, 0.3625], ["Si", 0.6667, 0.8333, 0.3625], ["Si", 0.5, 1.0, 0.3625], ["Si", 0.6667, 0.3333, 0.3625], ["Si", 0.8333, 0.6667, 0.3625], ["Si", 0.8333, 0.1667, 0.3625], ["C", 0.1667, 0.6667, 0.3493], ["C", 0.3333, 0.0, 0.3493], ["C", 0.1667, 0.1667, 0.3493], ["C", 0.3333, 0.5, 0.3493], ["C", 0.5, 0.8333, 0.3493], ["C", 0.5, 0.3333, 0.3493], ["C", 0.6667, 0.6667, 0.3493], ["C", 0.8333, 0.0, 0.3493], ["C", 0.6667, 0.1667, 0.3493], ["C", 0.8333, 0.5, 0.3493], ["C", 0.0, 0.8333, 0.3493], ["C", 0.0, 0.3333, 0.3493], ["H", 0.1667, 0.6667, 0.3269], ["H", 0.3333, 0.0, 0.3269], ["H", 0.1667, 0.1667, 0.3269], ["H", 0.3333, 0.5, 0.3269], ["H", 0.5, 0.8333, 0.3269], ["H", 0.5, 0.3333, 0.3269], ["H", 0.6667, 0.6667, 0.3269], ["H", 0.8333, 0.0, 0.3269], ["H", 0.6667, 0.1667, 0.3269], ["H", 0.8333, 0.5, 0.3269], ["H", 0.0, 0.8333, 0.3269], ["H", 0.0, 0.3333, 0.3269], ["Si", 0.9987, 0.5054, 0.9986], ["Si", 0.1647, 0.8342, 0.0009], ["Si", 0.9957, 0.9988, 0.0006], ["Si", 0.1669, 0.3361, 0.9994], ["Si", 0.3305, 0.6636, 0.9999], ["Si", 0.3348, 0.1666, 0.9992], ["Si", 0.493, 0.4994, 0.9988], ["Si", 0.6661, 0.8344, 0.001], ["Si", 0.499, 0.0003, 0.0005], ["Si", 0.6644, 0.332, 0.0002], ["Si", 0.8319, 0.6676, 0.0005], ["Si", 0.8312, 0.1638, 0.0003], ["C", 0.1658, 0.6671, 0.0131], ["C", 0.3319, 0.0001, 0.0133], ["C", 0.1665, 0.167, 0.0116], ["C", 0.331, 0.4995, 0.0142], ["C", 0.4972, 0.8323, 0.0125], ["C", 0.4984, 0.335, 0.0126], ["C", 0.663, 0.6647, 0.0122], ["C", 0.832, 0.0001, 0.0149], ["C", 0.6662, 0.1665, 0.0136], ["C", 0.8309, 0.4993, 0.0128], ["C", 0.9981, 0.8341, 0.0139], ["C", 0.9982, 0.3357, 0.0113], ["Si", 0.1665, 0.6664, 0.0526], ["Si", 0.333, 0.0001, 0.0527], ["Si", 0.1671, 0.1669, 0.0521], ["Si", 0.333, 0.4998, 0.0529], ["Si", 0.4993, 0.8332, 0.0525], ["Si", 0.4996, 0.3339, 0.0523], ["Si", 0.6658, 0.6659, 0.0523], ["Si", 0.8331, 0.0, 0.0533], ["Si", 0.6668, 0.1667, 0.0528], ["Si", 0.833, 0.4996, 0.0525], ["Si", 0.9996, 0.8336, 0.053], ["Si", 0.9998, 0.3343, 0.052], ["C", 0.1667, 0.5, 0.0657], ["C", 0.3333, 0.8333, 0.0657], ["C", 0.1667, 1.0, 0.0657], ["C", 0.3333, 0.3333, 0.0657], ["C", 0.5, 0.6667, 0.0657], ["C", 0.5, 0.1667, 0.0657], ["C", 0.6667, 0.5, 0.0657], ["C", 0.8333, 0.8333, 0.0657], ["C", 0.6667, 1.0, 0.0657], ["C", 0.8333, 0.3333, 0.0657], ["C", 0.0, 0.6667, 0.0657], ["C", 0.0, 0.1667, 0.0657], ["Si", 0.1667, 0.5, 0.1053], ["Si", 0.3333, 0.8333, 0.1053], ["Si", 0.1667, 1.0, 0.1053], ["Si", 0.3333, 0.3333, 0.1053], ["Si", 0.5, 0.6667, 0.1053], ["Si", 0.5, 0.1667, 0.1053], ["Si", 0.6667, 0.5, 0.1053], ["Si", 0.8333, 0.8333, 0.1053], ["Si", 0.6667, 1.0, 0.1053], ["Si", 0.8333, 0.3333, 0.1053], ["Si", 0.0, 0.6667, 0.1053], ["Si", 0.0, 0.1667, 0.1053], ["C", 0.1667, 0.6667, 0.1185], ["C", 0.3333, 0.0, 0.1185], ["C", 0.1667, 0.1667, 0.1185], ["C", 0.3333, 0.5, 0.1185], ["C", 0.5, 0.8333, 0.1185], ["C", 0.5, 0.3333, 0.1185], ["C", 0.6667, 0.6667, 0.1185], ["C", 0.8333, 0.0, 0.1185], ["C", 0.6667, 0.1667, 0.1185], ["C", 0.8333, 0.5, 0.1185], ["C", 0.0, 0.8333, 0.1185], ["C", 0.0, 0.3333, 0.1185], ["Si", 0.1667, 0.6667, 0.158], ["Si", 0.3333, 0.0, 0.158], ["Si", 0.1667, 0.1667, 0.158], ["Si", 0.3333, 0.5, 0.158], ["Si", 0.5, 0.8333, 0.158], ["Si", 0.5, 0.3333, 0.158], ["Si", 0.6667, 0.6667, 0.158], ["Si", 0.8333, 0.0, 0.158], ["Si", 0.6667, 0.1667, 0.158], ["Si", 0.8333, 0.5, 0.158], ["Si", 0.0, 0.8333, 0.158], ["Si", 0.0, 0.3333, 0.158], ["C", 1.0, 0.5, 0.171], ["C", 0.1667, 0.8333, 0.171], ["C", 0.0, 0.0, 0.171], ["C", 0.1667, 0.3333, 0.171], ["C", 0.3333, 0.6667, 0.171], ["C", 0.3333, 0.1667, 0.171], ["C", 0.5, 0.5, 0.171], ["C", 0.6667, 0.8333, 0.171], ["C", 0.5, 1.0, 0.171], ["C", 0.6667, 0.3333, 0.171], ["C", 0.8333, 0.6667, 0.171], ["C", 0.8333, 0.1667, 0.171], ["Si", 1.0, 0.5, 0.2106], ["Si", 0.1667, 0.8333, 0.2106], ["Si", 0.0, 0.0, 0.2106], ["Si", 0.1667, 0.3333, 0.2106], ["Si", 0.3333, 0.6667, 0.2106], ["Si", 0.3333, 0.1667, 0.2106], ["Si", 0.5, 0.5, 0.2106], ["Si", 0.6667, 0.8333, 0.2106], ["Si", 0.5, 1.0, 0.2106], ["Si", 0.6667, 0.3333, 0.2106], ["Si", 0.8333, 0.6667, 0.2106], ["Si", 0.8333, 0.1667, 0.2106], ["C", 0.1667, 0.6667, 0.2238], ["C", 0.3333, 0.0, 0.2238], ["C", 0.1667, 0.1667, 0.2238], ["C", 0.3333, 0.5, 0.2238], ["C", 0.5, 0.8333, 0.2238], ["C", 0.5, 0.3333, 0.2238], ["C", 0.6667, 0.6667, 0.2238], ["C", 0.8333, 0.0, 0.2238], ["C", 0.6667, 0.1667, 0.2238], ["C", 0.8333, 0.5, 0.2238], ["C", 0.0, 0.8333, 0.2238], ["C", 0.0, 0.3333, 0.2238], ["H", 0.1667, 0.6667, 0.2462], ["H", 0.3333, 0.0, 0.2462], ["H", 0.1667, 0.1667, 0.2462], ["H", 0.3333, 0.5, 0.2462], ["H", 0.5, 0.8333, 0.2462], ["H", 0.5, 0.3333, 0.2462], ["H", 0.6667, 0.6667, 0.2462], ["H", 0.8333, 0.0, 0.2462], ["H", 0.6667, 0.1667, 0.2462], ["H", 0.8333, 0.5, 0.2462], ["H", 0.0, 0.8333, 0.2462], ["H", 0.0, 0.3333, 0.2462], ["O", 0.188, 0.355, 0.6069], ["O", 0.5202, 0.99, 0.6083], ["O", 0.8976, 0.2887, 0.8185], ["Si", 0.0048, 0.3106, 0.7921], ["O", 0.4311, 0.5159, 0.8032], ["O", 0.8526, 0.6738, 0.9665], ["O", 0.7674, 0.5002, 0.6515], ["O", 0.2959, 0.1595, 0.8834], ["Nb", 0.4833, 0.1769, 0.8821], ["O", 0.9446, 0.013, 0.7502], ["Si", 0.5051, 0.1628, 0.9532], ["O", 0.0998, 0.7726, 0.8697], ["Si", 0.3216, 0.4997, 0.9509], ["O", 0.9719, 0.9956, 0.9666], ["Nb", 0.1816, 0.1171, 0.6353], ["O", 0.9993, 0.5381, 0.9645], ["Nb", 0.8635, 0.0353, 0.8835], ["O", 0.8253, 0.4841, 0.8549], ["O", 0.352, 0.4859, 0.8585], ["Si", 0.0372, 0.1796, 0.6871], ["O", 0.4702, 0.5035, 0.6077], ["O", 0.1791, 0.3319, 0.6961], ["O", 0.6909, 0.0114, 0.7444], ["O", 0.027, 0.7482, 0.665], ["O", 0.1279, 0.8016, 0.6078], ["O", 0.3272, 0.6428, 0.9658], ["Si", 0.5805, 0.9082, 0.6292], ["O", 0.425, 0.7875, 0.76], ["O", 0.2615, 0.7091, 0.9021], ["O", 0.2874, 0.8367, 0.6917], ["O", 0.119, 0.4801, 0.7875], ["O", 0.3191, 0.1696, 0.6061], ["Si", 0.0142, 0.91, 0.755], ["Si", 0.7044, 0.5233, 0.867], ["Si", 0.3201, 0.4121, 0.6759], ["O", 0.6204, 0.3402, 0.6999], ["O", 0.6127, 0.5406, 0.8421], ["O", 0.8208, 0.1886, 0.8838], ["Nb", 0.2595, 0.5925, 0.7583], ["O", 0.3136, 0.522, 0.6529], ["O", 0.7234, 0.0144, 0.6472], ["O", 0.7687, 0.6327, 0.7194], ["O", 0.3445, 0.1073, 0.6972], ["O", 0.5887, 0.3892, 0.8861], ["Si", 0.6901, 0.3321, 0.6403], ["Si", 0.5157, 0.1864, 0.6867], ["O", 0.7461, 0.9119, 0.86], ["Nb", 0.1736, 0.9269, 0.69], ["O", 0.1369, 0.9887, 0.7793], ["Si", 0.4563, 0.8818, 0.6856], ["O", 0.8374, 0.6821, 0.607], ["O", 0.2271, 0.9906, 0.6493], ["Nb", 0.9687, 0.6623, 0.6305], ["Nb", 0.2401, 0.5404, 0.8812], ["O", 0.0927, 0.2256, 0.8015], ["O", 0.6705, 0.3343, 0.6069], ["Si", 0.4469, 0.4466, 0.7736], ["O", 0.086, 0.8923, 0.7263], ["Si", 0.9998, 0.6851, 0.9531], ["Si", 0.4416, 0.4584, 0.8343], ["O", 0.6458, 0.3083, 0.966], ["O", 0.6321, 0.21, 0.8554], ["O", 0.463, 0.8295, 0.6539], ["Si", 0.1422, 0.0776, 0.8676], ["Si", 0.8257, 0.9919, 0.9542], ["O", 0.9995, 0.2039, 0.6546], ["O", 0.6161, 0.5112, 0.766], ["O", 0.7079, 0.703, 0.6662], ["O", 0.2882, 0.6937, 0.8527], ["O", 0.8142, 0.9745, 0.9214], ["O", 0.1446, 0.8219, 0.9668], ["O", 0.1836, 0.356, 0.9654], ["O", 0.0178, 0.9414, 0.888], ["O", 0.1616, 0.5787, 0.7294], ["Nb", 0.67, 0.551, 0.6855], ["O", 0.3084, 0.2855, 0.6552], ["O", 0.3608, 0.1645, 0.9651], ["O", 0.5331, 0.2202, 0.6527], ["O", 0.8844, 0.7545, 0.7662], ["O", 0.3822, 0.9693, 0.8735], ["O", 0.1513, 0.0256, 0.8363], ["O", 0.92, 0.2377, 0.7634], ["O", 0.6344, 0.8236, 0.608], ["O", 0.4661, 0.499, 0.9646], ["O", 0.5154, 0.1545, 0.9198], ["O", 0.3241, 0.6454, 0.6057], ["O", 0.9986, 0.7151, 0.9205], ["O", 0.9113, 0.1505, 0.7093], ["Si", 0.8507, 0.1733, 0.6393], ["Si", 0.8653, 0.1028, 0.7416], ["O", 0.6472, 0.7531, 0.7488], ["O", 0.829, 0.1387, 0.9662], ["O", 0.0715, 0.0502, 0.6804], ["O", 0.4687, 0.4858, 0.6928], ["O", 0.809, 0.676, 0.8825], ["Si", 0.3266, 0.5067, 0.6197], ["Nb", 0.2168, 0.1522, 0.8036], ["Nb", 0.8445, 0.3185, 0.8546], ["O", 0.8619, 0.1814, 0.6059], ["O", 0.8105, 0.2909, 0.6499], ["O", 0.9899, 0.5158, 0.6093], ["O", 0.3562, 0.4866, 0.7513], ["O", 0.683, 0.8515, 0.9672], ["O", 0.5013, 0.0196, 0.9665], ["Si", 0.2641, 0.799, 0.8738], ["O", 0.0458, 0.4333, 0.8718], ["O", 0.5115, 0.8069, 0.7082], ["O", 0.3687, 0.283, 0.831], ["O", 0.0207, 0.0175, 0.6083], ["Si", 0.979, 0.7699, 0.8902], ["Si", 0.7292, 0.661, 0.7504], ["Si", 0.5685, 0.8425, 0.7402], ["O", 0.3616, 0.2711, 0.7764], ["O", 0.2985, 0.4919, 0.9176], ["O", 0.5524, 0.0553, 0.6907], ["O", 0.0568, 0.1669, 0.8675]]}, "structure_after_r2scan": {"lattice_angstrom": [[9.228, 5.328, 0.0], [-9.228, 5.328, 0.0], [0.0, 0.0, 47.813]], "sites_fractional": [["Si", 0.9986, 0.502, 0.5739], ["Si", 0.1624, 0.8301, 0.5734], ["Si", 0.0029, 0.0027, 0.5742], ["Si", 0.1688, 0.3364, 0.5721], ["Si", 0.3316, 0.665, 0.5715], ["Si", 0.3328, 0.1673, 0.5723], ["Si", 0.4965, 0.5001, 0.5733], ["Si", 0.6616, 0.8314, 0.5738], ["Si", 0.5038, 0.9981, 0.5742], ["Si", 0.6677, 0.3335, 0.5731], ["Si", 0.8326, 0.6697, 0.5725], ["Si", 0.8385, 0.1691, 0.5727], ["C", 0.1653, 0.6664, 0.56], ["C", 0.3342, 0.9983, 0.5617], ["C", 0.1663, 0.1681, 0.5596], ["C", 0.3334, 0.5004, 0.5583], ["C", 0.4983, 0.8324, 0.5595], ["C", 0.5009, 0.3345, 0.5606], ["C", 0.6647, 0.6666, 0.5608], ["C", 0.8327, 0.9982, 0.5612], ["C", 0.6684, 0.1667, 0.5606], ["C", 0.8328, 0.5016, 0.5601], ["C", 0.0, 0.8358, 0.5599], ["C", 0.0018, 0.3372, 0.5601], ["Si", 0.166, 0.6663, 0.5205], ["Si", 0.3335, 0.9991, 0.5211], ["Si", 0.1662, 0.1668, 0.5204], ["Si", 0.3334, 0.4999, 0.5198], ["Si", 0.4997, 0.8333, 0.5204], ["Si", 0.5002, 0.3339, 0.5207], ["Si", 0.666, 0.6666, 0.5208], ["Si", 0.8332, 0.9991, 0.521], ["Si", 0.6668, 0.1663, 0.5208], ["Si", 0.8334, 0.5002, 0.5206], ["Si", 0.0, 0.834, 0.5206], ["Si", 0.0005, 0.3346, 0.5205], ["C", 0.1667, 0.5, 0.5074], ["C", 0.3333, 0.8333, 0.5074], ["C", 0.1667, 1.0, 0.5074], ["C", 0.3333, 0.3333, 0.5074], ["C", 0.5, 0.6667, 0.5074], ["C", 0.5, 0.1667, 0.5074], ["C", 0.6667, 0.5, 0.5074], ["C", 0.8333, 0.8333, 0.5074], ["C", 0.6667, 1.0, 0.5074], ["C", 0.8333, 0.3333, 0.5074], ["C", 0.0, 0.6667, 0.5074], ["C", 0.0, 0.1667, 0.5074], ["Si", 0.1667, 0.5, 0.4678], ["Si", 0.3333, 0.8333, 0.4678], ["Si", 0.1667, 1.0, 0.4678], ["Si", 0.3333, 0.3333, 0.4678], ["Si", 0.5, 0.6667, 0.4678], ["Si", 0.5, 0.1667, 0.4678], ["Si", 0.6667, 0.5, 0.4678], ["Si", 0.8333, 0.8333, 0.4678], ["Si", 0.6667, 1.0, 0.4678], ["Si", 0.8333, 0.3333, 0.4678], ["Si", 0.0, 0.6667, 0.4678], ["Si", 0.0, 0.1667, 0.4678], ["C", 0.1667, 0.6667, 0.4546], ["C", 0.3333, 0.0, 0.4546], ["C", 0.1667, 0.1667, 0.4546], ["C", 0.3333, 0.5, 0.4546], ["C", 0.5, 0.8333, 0.4546], ["C", 0.5, 0.3333, 0.4546], ["C", 0.6667, 0.6667, 0.4546], ["C", 0.8333, 0.0, 0.4546], ["C", 0.6667, 0.1667, 0.4546], ["C", 0.8333, 0.5, 0.4546], ["C", 0.0, 0.8333, 0.4546], ["C", 0.0, 0.3333, 0.4546], ["Si", 0.1667, 0.6667, 0.4152], ["Si", 0.3333, 0.0, 0.4152], ["Si", 0.1667, 0.1667, 0.4152], ["Si", 0.3333, 0.5, 0.4152], ["Si", 0.5, 0.8333, 0.4152], ["Si", 0.5, 0.3333, 0.4152], ["Si", 0.6667, 0.6667, 0.4152], ["Si", 0.8333, 0.0, 0.4152], ["Si", 0.6667, 0.1667, 0.4152], ["Si", 0.8333, 0.5, 0.4152], ["Si", 0.0, 0.8333, 0.4152], ["Si", 0.0, 0.3333, 0.4152], ["C", 1.0, 0.5, 0.4021], ["C", 0.1667, 0.8333, 0.4021], ["C", 0.0, 0.0, 0.4021], ["C", 0.1667, 0.3333, 0.4021], ["C", 0.3333, 0.6667, 0.4021], ["C", 0.3333, 0.1667, 0.4021], ["C", 0.5, 0.5, 0.4021], ["C", 0.6667, 0.8333, 0.4021], ["C", 0.5, 1.0, 0.4021], ["C", 0.6667, 0.3333, 0.4021], ["C", 0.8333, 0.6667, 0.4021], ["C", 0.8333, 0.1667, 0.4021], ["Si", 1.0, 0.5, 0.3625], ["Si", 0.1667, 0.8333, 0.3625], ["Si", 0.0, 0.0, 0.3625], ["Si", 0.1667, 0.3333, 0.3625], ["Si", 0.3333, 0.6667, 0.3625], ["Si", 0.3333, 0.1667, 0.3625], ["Si", 0.5, 0.5, 0.3625], ["Si", 0.6667, 0.8333, 0.3625], ["Si", 0.5, 1.0, 0.3625], ["Si", 0.6667, 0.3333, 0.3625], ["Si", 0.8333, 0.6667, 0.3625], ["Si", 0.8333, 0.1667, 0.3625], ["C", 0.1667, 0.6667, 0.3493], ["C", 0.3333, 0.0, 0.3493], ["C", 0.1667, 0.1667, 0.3493], ["C", 0.3333, 0.5, 0.3493], ["C", 0.5, 0.8333, 0.3493], ["C", 0.5, 0.3333, 0.3493], ["C", 0.6667, 0.6667, 0.3493], ["C", 0.8333, 0.0, 0.3493], ["C", 0.6667, 0.1667, 0.3493], ["C", 0.8333, 0.5, 0.3493], ["C", 0.0, 0.8333, 0.3493], ["C", 0.0, 0.3333, 0.3493], ["H", 0.1667, 0.6667, 0.3269], ["H", 0.3333, 0.0, 0.3269], ["H", 0.1667, 0.1667, 0.3269], ["H", 0.3333, 0.5, 0.3269], ["H", 0.5, 0.8333, 0.3269], ["H", 0.5, 0.3333, 0.3269], ["H", 0.6667, 0.6667, 0.3269], ["H", 0.8333, 0.0, 0.3269], ["H", 0.6667, 0.1667, 0.3269], ["H", 0.8333, 0.5, 0.3269], ["H", 0.0, 0.8333, 0.3269], ["H", 0.0, 0.3333, 0.3269], ["Si", 0.0001, 0.5035, 0.9988], ["Si", 0.166, 0.833, 0.0009], ["Si", 0.9975, 0.9979, 0.0007], ["Si", 0.1681, 0.3346, 0.9993], ["Si", 0.3318, 0.6625, 0.9998], ["Si", 0.3369, 0.1658, 0.999], ["Si", 0.4953, 0.4984, 0.9992], ["Si", 0.667, 0.8329, 0.0009], ["Si", 0.5003, 0.9991, 0.0007], ["Si", 0.6663, 0.3315, 0.0005], ["Si", 0.8341, 0.6668, 0.0002], ["Si", 0.832, 0.1624, 0.0], ["C", 0.1674, 0.6662, 0.0131], ["C", 0.3328, 0.9989, 0.0132], ["C", 0.1682, 0.1661, 0.0114], ["C", 0.3322, 0.4985, 0.0141], ["C", 0.4984, 0.8312, 0.0124], ["C", 0.4999, 0.3341, 0.0127], ["C", 0.6652, 0.6641, 0.0121], ["C", 0.833, 0.999, 0.0147], ["C", 0.6678, 0.1656, 0.0136], ["C", 0.8324, 0.4987, 0.0128], ["C", 0.9996, 0.8334, 0.0138], ["C", 0.9992, 0.334, 0.0112], ["Si", 0.1669, 0.6662, 0.0525], ["Si", 0.3329, 0.9997, 0.0526], ["Si", 0.1675, 0.1667, 0.052], ["Si", 0.333, 0.4996, 0.0528], ["Si", 0.4994, 0.8329, 0.0524], ["Si", 0.4997, 0.3337, 0.0523], ["Si", 0.6663, 0.6658, 0.0523], ["Si", 0.8331, 0.9998, 0.0532], ["Si", 0.6672, 0.1664, 0.0527], ["Si", 0.833, 0.4995, 0.0524], ["Si", 0.9997, 0.8334, 0.0529], ["Si", 0.9998, 0.3339, 0.0519], ["C", 0.1667, 0.5, 0.0657], ["C", 0.3333, 0.8333, 0.0657], ["C", 0.1667, 1.0, 0.0657], ["C", 0.3333, 0.3333, 0.0657], ["C", 0.5, 0.6667, 0.0657], ["C", 0.5, 0.1667, 0.0657], ["C", 0.6667, 0.5, 0.0657], ["C", 0.8333, 0.8333, 0.0657], ["C", 0.6667, 1.0, 0.0657], ["C", 0.8333, 0.3333, 0.0657], ["C", 0.0, 0.6667, 0.0657], ["C", 0.0, 0.1667, 0.0657], ["Si", 0.1667, 0.5, 0.1053], ["Si", 0.3333, 0.8333, 0.1053], ["Si", 0.1667, 1.0, 0.1053], ["Si", 0.3333, 0.3333, 0.1053], ["Si", 0.5, 0.6667, 0.1053], ["Si", 0.5, 0.1667, 0.1053], ["Si", 0.6667, 0.5, 0.1053], ["Si", 0.8333, 0.8333, 0.1053], ["Si", 0.6667, 1.0, 0.1053], ["Si", 0.8333, 0.3333, 0.1053], ["Si", 0.0, 0.6667, 0.1053], ["Si", 0.0, 0.1667, 0.1053], ["C", 0.1667, 0.6667, 0.1185], ["C", 0.3333, 0.0, 0.1185], ["C", 0.1667, 0.1667, 0.1185], ["C", 0.3333, 0.5, 0.1185], ["C", 0.5, 0.8333, 0.1185], ["C", 0.5, 0.3333, 0.1185], ["C", 0.6667, 0.6667, 0.1185], ["C", 0.8333, 0.0, 0.1185], ["C", 0.6667, 0.1667, 0.1185], ["C", 0.8333, 0.5, 0.1185], ["C", 0.0, 0.8333, 0.1185], ["C", 0.0, 0.3333, 0.1185], ["Si", 0.1667, 0.6667, 0.158], ["Si", 0.3333, 0.0, 0.158], ["Si", 0.1667, 0.1667, 0.158], ["Si", 0.3333, 0.5, 0.158], ["Si", 0.5, 0.8333, 0.158], ["Si", 0.5, 0.3333, 0.158], ["Si", 0.6667, 0.6667, 0.158], ["Si", 0.8333, 0.0, 0.158], ["Si", 0.6667, 0.1667, 0.158], ["Si", 0.8333, 0.5, 0.158], ["Si", 0.0, 0.8333, 0.158], ["Si", 0.0, 0.3333, 0.158], ["C", 1.0, 0.5, 0.171], ["C", 0.1667, 0.8333, 0.171], ["C", 0.0, 0.0, 0.171], ["C", 0.1667, 0.3333, 0.171], ["C", 0.3333, 0.6667, 0.171], ["C", 0.3333, 0.1667, 0.171], ["C", 0.5, 0.5, 0.171], ["C", 0.6667, 0.8333, 0.171], ["C", 0.5, 1.0, 0.171], ["C", 0.6667, 0.3333, 0.171], ["C", 0.8333, 0.6667, 0.171], ["C", 0.8333, 0.1667, 0.171], ["Si", 1.0, 0.5, 0.2106], ["Si", 0.1667, 0.8333, 0.2106], ["Si", 0.0, 0.0, 0.2106], ["Si", 0.1667, 0.3333, 0.2106], ["Si", 0.3333, 0.6667, 0.2106], ["Si", 0.3333, 0.1667, 0.2106], ["Si", 0.5, 0.5, 0.2106], ["Si", 0.6667, 0.8333, 0.2106], ["Si", 0.5, 1.0, 0.2106], ["Si", 0.6667, 0.3333, 0.2106], ["Si", 0.8333, 0.6667, 0.2106], ["Si", 0.8333, 0.1667, 0.2106], ["C", 0.1667, 0.6667, 0.2238], ["C", 0.3333, 0.0, 0.2238], ["C", 0.1667, 0.1667, 0.2238], ["C", 0.3333, 0.5, 0.2238], ["C", 0.5, 0.8333, 0.2238], ["C", 0.5, 0.3333, 0.2238], ["C", 0.6667, 0.6667, 0.2238], ["C", 0.8333, 0.0, 0.2238], ["C", 0.6667, 0.1667, 0.2238], ["C", 0.8333, 0.5, 0.2238], ["C", 0.0, 0.8333, 0.2238], ["C", 0.0, 0.3333, 0.2238], ["H", 0.1667, 0.6667, 0.2462], ["H", 0.3333, 0.0, 0.2462], ["H", 0.1667, 0.1667, 0.2462], ["H", 0.3333, 0.5, 0.2462], ["H", 0.5, 0.8333, 0.2462], ["H", 0.5, 0.3333, 0.2462], ["H", 0.6667, 0.6667, 0.2462], ["H", 0.8333, 0.0, 0.2462], ["H", 0.6667, 0.1667, 0.2462], ["H", 0.8333, 0.5, 0.2462], ["H", 0.0, 0.8333, 0.2462], ["H", 0.0, 0.3333, 0.2462], ["O", 0.189, 0.3562, 0.6066], ["O", 0.5232, 0.9888, 0.6083], ["O", 0.9198, 0.278, 0.8186], ["Si", 0.0283, 0.3036, 0.7925], ["O", 0.449, 0.5075, 0.8024], ["O", 0.8572, 0.672, 0.966], ["O", 0.7698, 0.4986, 0.6511], ["O", 0.3235, 0.1591, 0.8833], ["Nb", 0.5106, 0.1769, 0.8822], ["O", 0.9664, 0.0106, 0.7512], ["Si", 0.5115, 0.1633, 0.9536], ["O", 0.1283, 0.7769, 0.8702], ["Si", 0.327, 0.4977, 0.9514], ["O", 0.9742, 0.994, 0.9666], ["Nb", 0.1868, 0.1092, 0.6354], ["O", 0.0016, 0.534, 0.9646], ["Nb", 0.8902, 0.0405, 0.8846], ["O", 0.8498, 0.4817, 0.8525], ["O", 0.3748, 0.4828, 0.8577], ["Si", 0.0475, 0.1757, 0.6868], ["O", 0.4716, 0.503, 0.6074], ["O", 0.1906, 0.3273, 0.6957], ["O", 0.7107, 0.0039, 0.7455], ["O", 0.0352, 0.7429, 0.6648], ["O", 0.1311, 0.8028, 0.6074], ["O", 0.3298, 0.6403, 0.9656], ["Si", 0.5851, 0.9083, 0.6291], ["O", 0.4512, 0.7778, 0.7614], ["O", 0.2859, 0.7077, 0.902], ["O", 0.2983, 0.8329, 0.692], ["O", 0.1433, 0.4729, 0.7884], ["O", 0.3226, 0.1669, 0.6061], ["Si", 0.0333, 0.9054, 0.7555], ["Si", 0.731, 0.5225, 0.8651], ["Si", 0.3296, 0.4096, 0.6751], ["O", 0.6267, 0.3367, 0.7001], ["O", 0.6359, 0.5386, 0.8407], ["O", 0.8476, 0.1938, 0.8845], ["Nb", 0.2864, 0.5828, 0.7596], ["O", 0.3161, 0.5178, 0.6527], ["O", 0.7284, 0.0158, 0.6468], ["O", 0.7909, 0.6184, 0.7194], ["O", 0.3517, 0.103, 0.6967], ["O", 0.6178, 0.3907, 0.8849], ["Si", 0.695, 0.3308, 0.6401], ["Si", 0.5231, 0.1834, 0.6868], ["O", 0.7836, 0.9252, 0.8589], ["Nb", 0.1833, 0.9207, 0.6894], ["O", 0.158, 0.9792, 0.7795], ["Si", 0.468, 0.8805, 0.6861], ["O", 0.8405, 0.6804, 0.607], ["O", 0.237, 0.9842, 0.6488], ["Nb", 0.9748, 0.6619, 0.6297], ["Nb", 0.2647, 0.5394, 0.8808], ["O", 0.1185, 0.2193, 0.8009], ["O", 0.6733, 0.333, 0.6068], ["Si", 0.4679, 0.4363, 0.7733], ["O", 0.0997, 0.8887, 0.7259], ["Si", 0.004, 0.681, 0.9531], ["Si", 0.4639, 0.4538, 0.8337], ["O", 0.6506, 0.309, 0.9663], ["O", 0.6577, 0.2076, 0.8553], ["O", 0.4719, 0.8274, 0.6543], ["Si", 0.1665, 0.0787, 0.8688], ["Si", 0.828, 0.989, 0.9543], ["O", 0.0044, 0.2015, 0.6548], ["O", 0.6381, 0.5062, 0.7662], ["O", 0.7358, 0.7142, 0.669], ["O", 0.3154, 0.6952, 0.8527], ["O", 0.8211, 0.9701, 0.9213], ["O", 0.1471, 0.8194, 0.9667], ["O", 0.1866, 0.3544, 0.9652], ["O", 0.042, 0.9417, 0.8889], ["O", 0.1911, 0.5751, 0.7306], ["Nb", 0.6853, 0.5518, 0.6855], ["O", 0.3141, 0.2819, 0.6543], ["O", 0.3658, 0.1641, 0.9647], ["O", 0.5396, 0.2169, 0.6528], ["O", 0.9031, 0.7492, 0.7661], ["O", 0.4119, 0.9697, 0.8737], ["O", 0.1703, 0.0254, 0.8373], ["O", 0.9419, 0.2339, 0.7638], ["O", 0.6382, 0.8236, 0.6079], ["O", 0.4705, 0.4975, 0.9649], ["O", 0.5334, 0.1582, 0.9203], ["O", 0.3262, 0.6453, 0.6057], ["O", 0.0087, 0.7058, 0.9201], ["O", 0.9252, 0.1428, 0.7099], ["Si", 0.8573, 0.174, 0.6393], ["Si", 0.8846, 0.0974, 0.7425], ["O", 0.6689, 0.7444, 0.7453], ["O", 0.8299, 0.1356, 0.9659], ["O", 0.081, 0.0465, 0.6791], ["O", 0.4822, 0.4886, 0.6905], ["O", 0.8362, 0.6775, 0.8797], ["Si", 0.3281, 0.5058, 0.6194], ["Nb", 0.2405, 0.144, 0.8039], ["Nb", 0.87, 0.3171, 0.8543], ["O", 0.8681, 0.1823, 0.606], ["O", 0.818, 0.2929, 0.6495], ["O", 0.9926, 0.5152, 0.6087], ["O", 0.3783, 0.4745, 0.7504], ["O", 0.6844, 0.8489, 0.9669], ["O", 0.5039, 0.0182, 0.9666], ["Si", 0.2917, 0.8, 0.8742], ["O", 0.0707, 0.4361, 0.8707], ["O", 0.5263, 0.808, 0.7085], ["O", 0.3947, 0.2788, 0.8306], ["O", 0.0258, 0.0164, 0.6084], ["Si", 0.0025, 0.7695, 0.8899], ["Si", 0.7506, 0.6531, 0.7497], ["Si", 0.5888, 0.8361, 0.7402], ["O", 0.3852, 0.2615, 0.7764], ["O", 0.3109, 0.4875, 0.9177], ["O", 0.5622, 0.0542, 0.6908], ["O", 0.0869, 0.1732, 0.8698]]}, "definitions": "The barrier for holes is the channel's valence edge less the insulator's, and that for electrons is the insulator's conduction edge less the channel's. By our own rule, the glass's valence edge passes over one filled level for every 20 anions, which in oxides usually puts it 0.2 to 0.7 eV under the highest, and with nitrogen can put it further. Its conduction edge passes over up to as many empty levels that are spread over fewer than ten atoms.", "run_times": ["r²SCAN and HSE06 on the channel's crystal (8 atoms): 8 s on 16 vCPUs (Intel Xeon).", "melt, quench and vibrations of the glass with PET-MAD, 6 runs (107 atoms): 1,964 to 2,079 s each on 4 vCPUs (AMD EPYC).", "r²SCAN relaxation of the glass in the DFT code, 6 runs (107 atoms): 195 to 845 s each on 16 vCPUs (AMD EPYC).", "levels of the glass in the DFT code, once with HSE06 and twice with dielectric-dependent PBE0, 6 runs (107 atoms): 280 to 565 s each on 16 vCPUs (AMD EPYC, Intel Xeon).", "melt and quench of the insulator on the channel with PET-MAD, 10 runs (284 atoms): 806 to 1,575 s each on 16 vCPUs (AMD EPYC, Intel Xeon).", "r²SCAN relaxation of the stack in the DFT code, 10 runs (380 atoms): 199 to 353 s each on 16 vCPUs (AMD EPYC, Intel Xeon)."]}